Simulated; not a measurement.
{"material": "amorphous Si₆₆N₃₄ at 2.391 g/cm³", "family": "covalent amorphous films", "design": {"base": "Si", "second": "N", "second_percent": 34, "third": null, "third_percent": 0, "fourth": null, "fourth_percent": 0, "packing": 90}, "nominal_atomic_percent": {"N": 34.0, "Si": 66.0}, "method": "One cell of this glass, which learned potentials quenched from the melt and DFT then relaxed. One cell's values scatter about the glass's. Springs hindered gas molecules from forming while it was hot, and where there is Si they also hinder any O from bonding to C or H. The density is an input. So fast a quench leaves far more dangling bonds than a real film has, and the composition may really crystallise or unmix. VASP then calculated the cells in r²SCAN+rVV10 at one k-point, without spin. A cell counts as relaxed if no force is over 0.15 eV/Å. A learned potential proposes how the ions follow a strain or a field, and directions in which it slides are pinned. That can leave one cell's modulus a fifth too high. The moduli are Voigt's averages, an upper bound. Neighbours are counted within 0.4 Å of the sum of their covalent radii but not across four-membered rings, and their means are over the atoms other than hydrogen. The mean bond length averages each kind of bond's median, and leaves out bonds to hydrogen. The formation energy is from the elements' crystals and molecules, whose runs had their own cutoff and k-meshes, with no correction. The electrons' responses are plain r²SCAN's. The spectrum is of independent electrons on a finer mesh, with the empty bands raised by HSE06's shift. The index is at 633 nm, from ε∞ in a finite field, with that spectrum's dispersion. A defect's absorption can pull a cell's index below √ε∞.", "check_against_measurements": {"summary": "Against measurements on deposited films, at their measured densities, this method's mean error, and its root-mean-square error in a change, were: Young's modulus 15% high and 31% (9 cases, and 4 with no value); index 31% high and 76% (10 cases, and 7 with no value); dielectric constant κ 4% low and 23% (13 cases, and 1 with no value). Over amorphous materials of all sorts, they were 1% high and 2% for 50 bond lengths, and 1% high and 13% for 53 coordination numbers. The index did no better than predicting no change. No formation energy or thermal conductivity was compared.", "properties": {"Young's modulus": {"bar": "missed, with an error in a change of 31%, against a bar of 22% and 143% for predicting no change", "least_change_taken_as_resolved": "37%"}, "dielectric constant κ": {"bar": "missed, with an error in a change of 23%, against a bar of 15% and 40% for predicting no change", "least_change_taken_as_resolved": "27%"}, "mean bond length": {"bar": "missed, with an error in a change of 2.7% among films, against a bar of 2% and 22% for predicting no change", "least_change_taken_as_resolved": "4%"}, "mean coordination number": {"bar": "missed, with an error in a change of 13% (15% among films), against a bar of 10% and 69% for predicting no change", "least_change_taken_as_resolved": "17%"}}, "failed": {"refractive index": "an error in a change of 76%, against a bar of 3.5% and 18% for predicting no change"}}, "atoms_in_the_cell": {"N": 34, "Si": 66}, "density_g_per_cm3": 2.391, "youngs_modulus_gpa": 140.951, "mean_coordination": 3.62, "mean_bond_length_angstrom": 2.04, "formation_energy_ev_per_atom": -0.434, "pressure_gpa": -3.815, "bulk_modulus_gpa": 84.268, "shear_modulus_gpa": 57.709, "failures": [], "structure_from_the_learned_potential": {"cubic_cell_side_angstrom": 11.74, "positions_angstrom": {"N": [[5.626, 9.491, 4.942], [7.581, 10.961, 3.57], [0.395, 10.179, 0.227], [11.615, 2.134, 10.259], [3.372, 8.13, 4.04], [8.828, 11.234, 6.038], [4.877, 0.137, 3.322], [6.689, 1.279, 5.206], [0.475, 0.881, 6.199], [2.448, 1.481, 2.376], [5.462, 9.308, 2.278], [2.958, 10.631, 1.626], [11.404, 7.405, 5.548], [10.353, 9.113, 9.943], [10.362, 0.396, 8.339], [5.159, 7.402, 6.137], [1.814, 0.669, 11.518], [1.998, 8.876, 6.349], [9.863, 11.692, 10.983], [11.288, 9.971, 6.818], [8.111, 8.52, 2.289], [8.008, 9.418, 11.265], [2.426, 11.039, 4.409], [8.143, 10.568, 8.772], [9.642, 10.372, 1.609], [0.206, 7.564, 8.347], [8.812, 2.337, 9.496], [5.969, 6.897, 3.445], [1.337, 0.044, 8.686], [10.007, 9.462, 4.254], [10.366, 7.916, 0.624], [1.042, 8.761, 3.525], [9.281, 1.516, 4.064], [11.36, 0.886, 1.728]], "Si": [[8.776, 0.01, 7.67], [10.245, 7.741, 8.846], [8.113, 0.398, 4.71], [10.78, 11.292, 0.748], [6.398, 2.409, 6.568], [9.092, 10.289, 10.203], [8.978, 8.936, 0.862], [8.719, 7.98, 7.104], [3.279, 7.999, 9.374], [1.165, 6.032, 1.728], [6.51, 7.894, 2.134], [10.664, 6.868, 2.016], [11.203, 8.187, 3.948], [2.219, 9.302, 4.679], [4.213, 9.386, 10.914], [6.612, 8.572, 10.601], [3.859, 4.464, 10.595], [11.473, 8.723, 11.244], [10.801, 5.723, 5.743], [8.406, 3.713, 10.545], [8.653, 5.527, 1.836], [2.988, 2.86, 9.123], [6.843, 6.49, 0.269], [3.154, 11.703, 2.928], [2.887, 11.601, 7.774], [2.114, 0.497, 5.656], [3.178, 2.971, 2.921], [4.322, 1.768, 7.57], [1.578, 5.262, 11.231], [2.97, 4.709, 5.626], [11.577, 2.522, 6.223], [5.017, 7.896, 4.493], [11.394, 3.778, 4.236], [2.085, 10.73, 0.111], [2.318, 7.881, 2.634], [3.921, 9.176, 1.425], [5.89, 10.47, 3.546], [6.015, 4.265, 11.702], [9.581, 5.354, 9.043], [6.784, 4.62, 5.788], [5.441, 1.639, 4.019], [0.401, 8.403, 6.832], [8.846, 9.907, 3.057], [0.109, 3.333, 11.614], [0.004, 11.55, 7.531], [9.41, 2.711, 5.468], [5.496, 3.479, 2.362], [10.307, 2.048, 2.707], [1.393, 1.277, 9.937], [8.275, 2.177, 7.803], [8.658, 5.658, 6.782], [1.173, 1.579, 1.148], [3.526, 2.405, 5.312], [1.72, 4.636, 3.533], [3.895, 5.854, 8.724], [9.591, 3.533, 0.877], [5.394, 9.082, 6.643], [4.91, 5.779, 6.596], [10.184, 1.251, 9.85], [9.763, 9.775, 5.93], [11.47, 4.474, 7.675], [6.702, 5.282, 3.479], [3.253, 9.364, 7.501], [2.046, 4.62, 7.818], [1.113, 7.355, 9.884], [7.131, 9.143, 8.325]]}}, "structure_relaxed_by_dft": {"cubic_cell_side_angstrom": 11.74, "positions_angstrom": {"N": [[5.614, 9.497, 4.953], [7.579, 10.949, 3.58], [0.424, 10.16, 0.223], [11.616, 2.144, 10.266], [3.365, 8.156, 4.037], [8.818, 11.22, 6.058], [4.878, 0.137, 3.334], [6.684, 1.272, 5.217], [0.434, 0.919, 6.22], [2.464, 1.504, 2.377], [5.467, 9.319, 2.275], [2.991, 10.651, 1.625], [11.413, 7.412, 5.55], [10.362, 9.099, 9.949], [10.359, 0.362, 8.372], [5.149, 7.407, 6.148], [1.801, 0.695, 11.527], [1.99, 8.877, 6.352], [9.894, 11.673, 11.002], [11.29, 9.976, 6.821], [8.109, 8.514, 2.293], [8.033, 9.411, 11.274], [2.415, 11.066, 4.421], [8.144, 10.575, 8.785], [9.67, 10.342, 1.616], [0.212, 7.575, 8.354], [8.815, 2.305, 9.503], [5.953, 6.905, 3.457], [1.33, 0.05, 8.698], [9.998, 9.446, 4.264], [10.381, 7.899, 0.614], [1.034, 8.772, 3.529], [9.277, 1.494, 4.071], [11.379, 0.861, 1.754]], "Si": [[8.769, 0.022, 7.682], [10.241, 7.723, 8.855], [8.12, 0.383, 4.726], [10.806, 11.272, 0.759], [6.433, 2.391, 6.605], [9.116, 10.287, 10.202], [8.993, 8.914, 0.87], [8.729, 8.008, 7.124], [3.288, 7.994, 9.36], [1.168, 6.057, 1.698], [6.502, 7.902, 2.146], [10.662, 6.853, 2.014], [11.202, 8.185, 3.944], [2.21, 9.319, 4.687], [4.198, 9.367, 10.938], [6.642, 8.584, 10.606], [3.876, 4.426, 10.554], [11.496, 8.701, 11.243], [10.831, 5.716, 5.712], [8.41, 3.667, 10.55], [8.646, 5.522, 1.83], [2.966, 2.85, 9.073], [6.806, 6.501, 0.285], [3.154, 11.717, 2.941], [2.862, 11.592, 7.773], [2.069, 0.53, 5.666], [3.207, 3.005, 2.874], [4.332, 1.716, 7.545], [1.587, 5.241, 11.21], [2.942, 4.715, 5.597], [11.485, 2.55, 6.204], [4.997, 7.902, 4.504], [11.452, 3.745, 4.231], [2.102, 10.765, 0.117], [2.308, 7.894, 2.634], [3.905, 9.157, 1.461], [5.89, 10.466, 3.553], [6.016, 4.246, 11.693], [9.563, 5.32, 8.988], [6.811, 4.611, 5.803], [5.472, 1.641, 3.986], [0.397, 8.41, 6.834], [8.849, 9.903, 3.061], [0.101, 3.353, 11.61], [11.737, 11.551, 7.542], [9.279, 2.832, 5.42], [5.54, 3.489, 2.338], [10.315, 2.021, 2.738], [1.394, 1.293, 9.937], [8.35, 2.198, 7.771], [8.665, 5.708, 6.716], [1.164, 1.594, 1.167], [3.507, 2.424, 5.308], [1.724, 4.644, 3.482], [3.871, 5.851, 8.707], [9.597, 3.518, 0.898], [5.386, 9.082, 6.65], [4.919, 5.764, 6.575], [10.188, 1.236, 9.869], [9.761, 9.768, 5.94], [11.457, 4.47, 7.661], [6.68, 5.287, 3.52], [3.246, 9.374, 7.492], [2.021, 4.626, 7.813], [1.137, 7.33, 9.866], [7.131, 9.165, 8.323]]}}, "run_times": ["melt and quenches on learned NEPs in LAMMPS, and an anneal on PET-MAD-S 1.6, 6 runs (100 atoms): 2,587 to 3,400 s each on 4 vCPUs (Intel Xeon).", "r²SCAN+rVV10 relaxation in VASP, 6 runs (100 atoms): 440 to 1,221 s each on 16 vCPUs (AMD EPYC, Intel Xeon).", "r²SCAN response to a field in VASP, 3 runs (100 atoms): 2,255 to 2,435 s each on 16 vCPUs (AMD EPYC).", "r²SCAN response to a field in VASP (again, by damped steps, as the Born charges had missed their sum rule), 2 runs (100 atoms): 4,104 to 5,099 s each on 16 vCPUs (AMD EPYC, Intel Xeon).", "r²SCAN+rVV10 force constants in VASP, 3 runs (100 atoms): 830 to 1,089 s each on 16 vCPUs (AMD EPYC).", "r²SCAN+rVV10 elastic constants in VASP, 6 runs (100 atoms): 748 to 1,841 s each on 16 vCPUs (AMD EPYC, Intel Xeon).", "HSE06 levels in VASP, 4 runs (100 atoms): 105 to 168 s each on 16 vCPUs (AMD EPYC, Intel Xeon).", "r²SCAN optical spectrum in VASP, 4 runs (100 atoms): 417 to 746 s each on 16 vCPUs (AMD EPYC, Intel Xeon).", "r²SCAN response to a field in VASP, with no result: 103 s on 16 vCPUs (AMD EPYC)."]}